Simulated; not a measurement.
{"formula": "ZnAlAsS", "space_group": "R3m", "property": "dielectric response", "method": {"name": "r²SCAN perturbation theory, at 0 K", "program": "dft", "known_error": "In our tests against measurements, in r²SCAN, electronic permittivities of main-group and closed-shell compounds were typically 4% too high (65 crystals), and static ones under 20 were 4% off (85, mostly measured at room temperature)."}, "notes": ["The indices and the reflectance, at normal incidence, hold well below the gap and above the vibrations, and the polarisability is by Clausius and Mossotti's relation. A single permittivity is a mean over directions, and the single index and the reflectance follow from the mean electronic permittivity. The principal indices are listed lowest first, and the birefringence is their spread.", "Tensors have x along a and y in the plane of a and b, and a Born tensor is that of the atom at its site's listed position, with a row for each direction of the field.", "The listed frequencies are harmonic, at Γ and transverse, with each degenerate set given once. Stability away from Γ wasn't calculated.", "The static permittivity is for a cell that keeps its shape, so it leaves out any part from a piezoelectric strain.", "The remaining notes are on the crystal's structure and ground state.", "The gap in r²SCAN is typically 20 to 30% too narrow, by our tests."], "caution": "Some of these results are doubtful; see the notes after them.", "values": {"static_permittivity": 9.78, "electronic_permittivity": 6.76, "ionic_permittivity": 3.02, "refractive_index": 2.6, "principal_refractive_indices": [2.591, 2.604, 2.604], "birefringence": 0.013, "reflectance_below_the_gap": 0.197, "electronic_polarisability_Å3_per_formula_unit": 13.4, "static_permittivity_tensor": [[9.94, 0, 0], [0, 9.94, 0], [0, 0, 9.45]], "electronic_permittivity_tensor": [[6.78, 0, 0], [0, 6.78, 0], [0, 0, 6.71]], "born_charges_e": [{"site": "Zn", "mean": 2.02, "tensor": [[1.98, 0, 0], [0, 1.98, 0], [0, 0, 2.1]]}, {"site": "Al", "mean": 2.26, "tensor": [[2.25, 0, 0], [0, 2.25, 0], [0, 0, 2.28]]}, {"site": "As", "mean": -1.97, "tensor": [[-2.13, 0, 0], [0, -2.13, 0], [0, 0, -1.66]]}, {"site": "S", "mean": -2.31, "tensor": [[-2.1, 0, 0], [0, -2.1, 0], [0, 0, -2.73]]}], "infrared_active_frequencies_cm-1": [74, 226, 233, 264, 382, 409], "permittivity_that_each_adds": [0.16, 0.44, 1.24, 0.0, 0.71, 0.47], "other_optical_frequencies_cm-1": [], "highest_polar_longitudinal_frequency_cm-1": 453}, "structure": {"cell": {"a": 3.932, "c": 19.068}, "sites": [["Zn", "3a", 0, 0, 0], ["Al", "3a", 0, 0, 0.4972], ["As", "3a", 0, 0, 0.8733], ["S", "3a", 0, 0, 0.3762]], "relaxed_in": "r²SCAN", "starting_structure": "a calculated one from the Alexandria database"}, "ground_state": {"method": "r²SCAN", "program": "dft", "energy_above_hull_meV_per_atom": 3, "magnetic_order": "none"}, "notes_on_the_results": {"notes": ["The k-mesh may be coarse for the vibrations. It wasn't refined further, since a small error in their forces would change the static permittivity by under 4%.", "Of the 3.02 that the ions add to the mean permittivity, 1.24 comes from the vibration at 233 cm⁻¹ (kinetic energy 75% S and 24% Zn), 0.71 from that at 382 cm⁻¹ (75% Al and 25% As) and 0.47 from that at 409 cm⁻¹ (66% Al and 33% S). The lowest vibration that adds 0.1 or more is at 74 cm⁻¹ (43% Zn, 36% As and 12% Al), and adds 0.16. The polar vibrations' mean frequency, weighted by what each adds and taken over inverse squares, is 211 cm⁻¹.", "The lowest optical vibration's kinetic energy is 43% Zn, 36% As and 12% Al, and the highest one's 66% Al and 33% S."]}, "run_times": {"this_property": ["r²SCAN DFPT Γ-point phonons, permittivity and Born charges with their ground state (4 atoms, 196 k-points, 196-point k-mesh for the density and further k-points of its own for the field's response): 27 s on 4 vCPUs (AMD EPYC)."]}}